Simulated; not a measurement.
{"formula": "C5H12Cl2N4OZn", "space_group": "P-1", "property": "band gap", "method": {"name": "HSE06, without phonons or spin–orbit coupling, but for the values that name the coupling", "program": "dft", "known_error": "In our tests on crystals of molecules or rare-gas atoms, HSE06's gap was 2 to 4.6 eV narrower than our G₀W₀'s and 3.8 narrower than one measured band gap, though 0.3 above one edge of absorption."}, "notes": ["HSE06's band edges were sought on its k-mesh, at points where the ground state's bands lie at or near their edges, and where its own levels pointed to a narrower gap. So a place that symmetry doesn't fix is usually taken from those bands, and is only rough.", "Coordinates of k are in the reciprocal axes of the conventional cell."], "values": {"band_gap_eV": 5.77, "gap_type": "indirect", "valence_top_at": "zone-boundary point k = (0, 0, 0.5)", "conduction_bottom_at": "near k = (−0.33, 0.33, 0.08)", "least_direct_gap_eV": 5.86, "least_direct_gap_at": "near k = (−0.5, 0.23, 0.12)", "band_gap_with_spin_orbit_eV": 5.77}, "structure": {"cell": {"a": 7.413, "b": 7.856, "c": 8.944, "alpha": 101.71, "beta": 93.62, "gamma": 89.65}, "sites": [["Zn", "2i", 0.189, 0.2515, 0.1211], ["C", "2i", 0.2487, 0.1033, 0.5827], ["C", "2i", 0.2431, 0.2955, 0.8283], ["C", "2i", 0.2263, 0.6939, 0.2963], ["C", "2i", 0.2659, 0.6464, 0.1315], ["C", "2i", 0.3036, 0.4192, 0.6059], ["O", "2i", 0.2762, 0.4599, 0.9064], ["N", "2i", 0.1834, 0.1795, 0.8978], ["N", "2i", 0.231, 0.4855, 0.0626], ["N", "2i", 0.2831, 0.2728, 0.6814], ["N", "2i", 0.3317, 0.7668, 0.0654], ["H", "2i", 0.1044, 0.082, 0.5515], ["H", "2i", 0.1574, 0.0597, 0.8322], ["H", "2i", 0.1428, 0.8103, 0.3144], ["H", "2i", 0.1555, 0.5886, 0.3311], ["H", "2i", 0.1721, 0.4618, 0.5653], ["H", "2i", 0.3177, 0.0996, 0.4782], ["H", "2i", 0.3005, 0.0004, 0.6385], ["H", "2i", 0.3706, 0.5283, 0.6831], ["H", "2i", 0.3519, 0.7233, 0.3675], ["H", "2i", 0.3608, 0.888, 0.1272], ["H", "2i", 0.3589, 0.7425, 0.9537], ["H", "2i", 0.384, 0.3754, 0.5075], ["Cl", "2i", 0.0314, 0.7768, 0.7327], ["Cl", "2i", 0.4527, 0.1668, 0.2286]], "relaxed_in": "r²SCAN+rVV10", "starting_structure": "a measured one from the Crystallography Open Database"}, "ground_state": {"method": "r²SCAN+rVV10", "program": "dft", "energy_above_hull_meV_per_atom": 205, "band_gap_eV": 4.72, "magnetic_order": "none"}, "notes_on_the_results": {"notes": ["Spin–orbit coupling doesn't change the gap in r²SCAN on this structure, and so is taken not to change HSE06's.", "The remaining notes are on the crystal's structure and ground state.", "Its volume ends 9% smaller than in the measured structure from which it began. The calculation leaves out thermal and zero-point expansion."]}, "run_times": {"this_property": ["HSE06 single point with band energies (50 atoms, 12 k-points, bands at 8 k-points): 27 s on 16 vCPUs (AMD EPYC).", "r²SCAN single point, 2 runs (50 atoms): 6 s (18 k-points) and 15 s (80 k-points) on 16 vCPUs (AMD EPYC).", "r²SCAN single point with band energies, 2 runs (50 atoms, 18 k-points): 12 s (bands at 45 k-points) and 20 s (bands at 107 k-points) on 16 vCPUs (AMD EPYC).", "r²SCAN+SOC single point with band energies (50 atoms, 18 k-points, with a search for the band edges over many further k-points): 28 s on 16 vCPUs (AMD EPYC).", "Together these used 29 vCPU-minutes.", "Of these, the runs added for a study of the band edges with spin–orbit coupling (methods run: r²SCAN, r²SCAN+SOC) used 22 vCPU-minutes.", "A calculation may also rest on runs that weren't added for it."]}}